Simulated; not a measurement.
{"material": "RhBi on AlN(000-1)", "family": "contacts to nitride semiconductors", "design": {"semiconductor": "AlN", "face": "(000-1)", "contact": "RhBi"}, "name": "RhBi on AlN(000-1)", "semiconductor": "AlN", "semiconductor_face": "(000-1)", "contact": "RhBi", "contact_structure": "relaxed from COD 9008914", "contact_space_group": "P6_3/mmc", "spin": "none, so any magnetic order is left out", "terminating_element": null, "segregated_element": null, "method": "Periodic cells of alternating semiconductor and contact, each with two interfaces and its own orientation of the contact, which takes the strain. The learned potential PET-MAD chose each cell's endings and arrangement. Our DFT code then relaxed all but the semiconductor's middle in r²SCAN (PAW, 480 eV). A barrier joins r²SCAN's Fermi level to the bulk's HSE06 band edges through the electrostatic potential in that middle, with spin–orbit coupling in the valence edge. It is the named face's, and the interface energy is the mean of that face's and the opposite one's. The interface energy is against the bulk semiconductor and the strained contact, whose strain energy is the learned potential's, at the chemical potentials given, which are in the middle of any range that is left free, and against the pure element for any added atoms. That with no reservoir has each cell at the potentials that favour it least, of those that the two crystals allow. A relaxation has settled once its forces are under 0.12 eV/Å and the next step promises under 0.03 eV, or once they are under 0.35 eV/Å and two steps have gained under 0.03 eV.", "check_against_measurements": {"summary": "This method failed its comparison with measurements on such contacts. Against published electron barriers of 13 contacts on GaN and AlN, it was 1.16 eV off (root mean square), though studies of n-type and p-type layers differ by more than that among themselves. Within one study, the difference between two contacts was 1.00 eV off, which is worse than the 0.42 eV of predicting none. AlGaN₂, BN, most compounds and interface energies are unchecked. That comparison came before the search was made to favour stoichiometric faces, and a rerun of most of its cases was still worse than predicting none. The calculated gaps of GaN and AlN are 3.15 and 5.61 eV, against a measured 3.43 (Liu et al., MRS Proceedings) and 6.02 (Physical Review B 82, 075208, 2010). So these values are this method's, and aren't known to be a real contact's.", "properties": {}}, "notes": ["with one cell, the barrier is that of the arrangement found, and another search could give a different one", "on this polar face the barrier is rough, as the potential's slope in the semiconductor's middle is followed in a straight line to the face", "every interface is clean and at 0 K; the search lets the outer 3 to 4 Å of each crystal mix, which for a reactive metal can take up most or all of the contact, as that may be only 11 Å thick", "the search is short and can miss the lowest arrangement, and the barriers have no image lowering or band bending", "the k-mesh is shifted to leave out the zone's centre, so states at a band's very edge aren't sampled; a negative barrier means that the Fermi level lies in the band, and its size is rough", "VASP supplied the band edges' small steps from the k-mesh to the true extrema, and the spin–orbit shift", "in choosing the cells, any more or less N than a stoichiometric face has was priced at whichever end of the semiconductor's range of chemical potentials favours it least", "the search could add or remove outer atoms, so the element that meets the contact needn't be the one that usually ends this face"], "electron_barrier_eV": 3.9, "hole_barrier_eV": 1.71, "hse06_band_gap_eV": 5.61, "interface_energy_J_per_m2": 2.28, "interface_energy_with_no_reservoir_J_per_m2": 2.28, "values_are": "means over the cells", "cells_without_a_result": 0, "barrier_standard_error_eV": 0.27, "barrier_standard_error_is": "from the 0.27 eV by which such a contact's cells usually scatter", "chemical_potentials_against_the_elements_eV": {"Al": -1.63, "N": -1.63, "Rh": -0.19, "Bi": -0.19}, "cells": [{"contact_face": "(0001)", "contact_strains_percent": [-0.5, -0.5], "area_angstrom2": 58.5, "formula": "Al63Bi24N63Rh24", "electron_barrier_eV": 3.9, "hole_barrier_eV": 1.71, "interface_energy_J_per_m2": 2.28, "rough_electron_barrier_at_the_opposite_face_eV": 1.56, "k_mesh": [4, 4, 1], "largest_force_eV_per_angstrom": 0.033, "relaxation_settled": true, "thickest_mixed_layer_angstrom": 0.0, "contact_atoms": 48, "contact_atoms_over_3.6_angstrom_from_the_semiconductors": 36, "structure_from_the_learned_potential": {"lattice_angstrom": [[6.212, 5.38, 0.0], [-7.765, 2.69, 0.0], [0.773, 2.239, 40.192]], "species": ["Rh", "Rh", "Rh", "Rh", "Bi", "Bi", "Bi", "Bi", "Rh", "Rh", "Rh", "Al", "Al", "Al", "Al", "Al", "Al", "Al", "N", "N", "N", "N", "N", "N", "N", "Al", "Al", "Al", "Al", "Al", "Al", "Al", "N", "N", "N", "N", "N", "N", "N", "Al", "Al", "Al", "Al", "Al", "Al", "Al", "N", "N", "N", "N", "N", "N", "N", "Al", "Al", "Al", "Al", "Al", "Al", "Al", "N", "N", "N", "N", "N", "N", "N", "Al", "Al", "Al", "Al", "Al", "Al", "Al", "N", "N", "N", "N", "N", "N", "N", "Al", "Al", "Al", "Al", "Al", "Al", "Al", "N", "N", "N", "N", "N", "N", "N", "Al", "Al", "Al", "Al", "Al", "Al", "Al", "N", "N", "N", "N", "N", "N", "N", "Al", "Al", "Al", "Al", "Al", "Al", "Al", "N", "N", "N", "N", "N", "N", "N", "Al", "Al", "Al", "Al", "Al", "Al", "Al", "N", "N", "N", "N", "N", "N", "N", "Bi", "Rh", "Bi", "Bi", "Bi", "Rh", "Rh", "Rh", "Rh", "Bi", "Bi", "Bi", "Bi", "Rh", "Rh", "Rh", "Rh", "Bi", "Bi", "Bi", "Bi", "Rh", "Rh", "Rh", "Rh", "Bi", "Bi", "Bi", "Bi", "Rh", "Rh", "Rh", "Rh", "Bi", "Bi", "Bi", "Bi"], "cartesian_positions_angstrom": [[4.665, 4.492, -14.721], [0.873, 5.628, -14.728], [1.335, 1.818, -14.728], [-2.188, 3.324, -14.73], [-4.65, 2.695, -13.86], [-1.44, 5.535, -13.168], [2.411, 3.87, -13.166], [-0.956, 1.37, -13.162], [-6.234, 3.798, -11.972], [1.384, 6.151, -11.976], [-2.903, 3.508, -11.973], [-4.658, 2.689, -10.255], [-7.742, 2.703, -10.237], [3.086, 5.39, -10.238], [-3.104, 5.353, -10.236], [-0.062, 5.36, -10.212], [1.568, 2.753, -10.208], [-1.503, 2.644, -10.209], [-1.585, 6.294, -9.683], [3.139, 3.605, -9.681], [-1.551, 0.858, -9.683], [-6.197, 3.613, -9.649], [0.001, 3.586, -9.646], [1.523, 6.273, -9.651], [-3.089, 3.559, -9.649], [3.116, 3.591, -7.736], [-1.561, 6.282, -7.737], [-1.554, 0.886, -7.737], [-6.207, 3.595, -7.716], [1.545, 6.275, -7.717], [-3.1, 3.579, -7.716], [0.0, 3.587, -7.716], [-3.104, 5.376, -7.185], [-7.761, 2.692, -7.186], [3.103, 5.38, -7.185], [-0.009, 5.382, -7.184], [1.561, 2.697, -7.184], [-1.55, 2.679, -7.184], [-4.658, 2.689, -7.183], [-4.658, 2.69, -5.252], [-3.105, 5.379, -5.257], [-1.551, 2.685, -5.256], [-0.003, 5.381, -5.256], [0.001, 0.0, -5.257], [1.557, 2.692, -5.256], [3.106, 5.379, -5.257], [-6.212, 3.587, -4.698], [3.108, 3.587, -4.696], [-3.104, 3.584, -4.698], [-1.555, 6.277, -4.696], [-1.553, 0.894, -4.696], [0.0, 3.586, -4.699], [1.552, 6.275, -4.698], [-6.212, 3.586, -2.781], [3.106, 3.586, -2.781], [-3.106, 3.586, -2.781], [-1.553, 6.276, -2.781], [-1.553, 0.897, -2.781], [0.0, 3.586, -2.781], [1.553, 6.276, -2.781], [-4.659, 2.69, -2.193], [-3.106, 5.38, -2.193], [-1.553, 2.69, -2.193], [0.0, 5.38, -2.193], [0.0, 0.0, -2.193], [1.553, 2.69, -2.193], [3.106, 5.38, -2.193], [-4.659, 2.69, -0.294], [-3.106, 5.38, -0.294], [-1.553, 2.69, -0.294], [0.0, 5.38, -0.294], [0.0, 0.0, -0.294], [1.553, 2.69, -0.294], [3.106, 5.38, -0.294], [-6.212, 3.586, 0.294], [3.106, 3.586, 0.294], [-3.106, 3.586, 0.294], [-1.553, 6.276, 0.294], [-1.553, 0.897, 0.294], [0.0, 3.586, 0.294], [1.553, 6.276, 0.294], [-6.212, 3.586, 2.193], [3.106, 3.586, 2.193], [-3.106, 3.586, 2.193], [-1.553, 6.276, 2.193], [-1.553, 0.897, 2.193], [0.0, 3.586, 2.193], [1.553, 6.276, 2.193], [-4.659, 2.69, 2.781], [-3.106, 5.38, 2.781], [-1.553, 2.69, 2.781], [0.0, 5.38, 2.781], [0.0, 0.0, 2.781], [1.553, 2.69, 2.781], [3.106, 5.38, 2.781], [-4.658, 2.69, 4.677], [-3.106, 5.376, 4.687], [-1.549, 2.687, 4.682], [-0.002, 5.378, 4.682], [0.004, 0.001, 4.686], [1.554, 2.694, 4.682], [3.104, 5.382, 4.686], [-6.203, 3.592, 5.271], [3.105, 3.586, 5.268], [-3.105, 3.576, 5.271], [-1.552, 6.275, 5.268], [-1.552, 0.897, 5.268], [0.0, 3.586, 5.282], [1.544, 6.28, 5.271], [-1.553, 0.897, 7.169], [-1.552, 6.276, 7.169], [3.106, 3.586, 7.17], [-6.196, 3.601, 7.169], [-3.1, 3.566, 7.17], [1.534, 6.282, 7.17], [0.001, 3.587, 7.188], [-3.104, 5.357, 7.723], [-7.746, 2.702, 7.723], [3.087, 5.389, 7.724], [1.56, 2.698, 7.778], [-1.548, 2.68, 7.779], [-0.01, 5.382, 7.779], [-4.658, 2.69, 7.8], [-3.097, 5.363, 9.612], [0.01, 0.014, 9.61], [3.089, 5.378, 9.613], [1.583, 2.749, 9.694], [-0.064, 5.373, 9.696], [-1.514, 2.634, 9.696], [-4.656, 2.688, 9.71], [3.175, 3.613, 10.176], [-1.611, 6.322, 10.177], [-1.563, 0.82, 10.178], [0.001, 3.585, 10.242], [-6.205, 3.618, 10.253], [1.523, 6.264, 10.258], [-3.079, 3.565, 10.256], [4.668, 4.485, 12.095], [0.007, 3.586, 12.443], [1.506, 1.474, 12.513], [1.081, 5.943, 12.518], [-2.574, 3.351, 12.516], [-0.863, 1.082, 13.88], [2.609, 4.086, 13.881], [-1.704, 5.598, 13.884], [-4.65, 2.694, 14.067], [0.01, 3.587, 15.194], [-3.856, 4.958, 15.459], [3.125, 6.258, 15.46], [-0.791, 7.627, 15.466], [2.265, 4.03, 16.835], [-1.502, 5.323, 16.838], [-0.742, 1.418, 16.831], [-4.652, 2.696, 16.878], [4.671, 4.484, 18.208], [0.784, 5.827, 18.291], [1.56, 1.802, 18.297], [-2.319, 3.138, 18.298], [2.358, 4.052, 19.706], [-1.551, 5.393, 19.707], [-0.772, 1.328, 19.696], [-4.656, 2.689, 19.718], [-3.877, 4.936, 21.12], [0.012, 3.59, 21.119], [-0.772, 7.616, 21.145], [3.11, 6.28, 21.144], [2.348, 4.005, 22.583], [-1.585, 5.375, 22.583], [-0.77, 1.353, 22.533], [-4.637, 2.727, 22.585], [4.652, 4.543, 24.003], [0.782, 5.829, 23.905], [1.514, 1.755, 24.007], [-2.268, 3.122, 24.006]]}, "structure_relaxed_in_r2scan": {"lattice_angstrom": [[6.212, 5.38, 0.0], [-7.765, 2.69, 0.0], [0.818, 2.232, 40.106]], "species": ["Rh", "Rh", "Rh", "Rh", "Bi", "Bi", "Bi", "Bi", "Rh", "Rh", "Rh", "Al", "Al", "Al", "Al", "Al", "Al", "Al", "N", "N", "N", "N", "N", "N", "N", "Al", "Al", "Al", "Al", "Al", "Al", "Al", "N", "N", "N", "N", "N", "N", "N", "Al", "Al", "Al", "Al", "Al", "Al", "Al", "N", "N", "N", "N", "N", "N", "N", "Al", "Al", "Al", "Al", "Al", "Al", "Al", "N", "N", "N", "N", "N", "N", "N", "Al", "Al", "Al", "Al", "Al", "Al", "Al", "N", "N", "N", "N", "N", "N", "N", "Al", "Al", "Al", "Al", "Al", "Al", "Al", "N", "N", "N", "N", "N", "N", "N", "Al", "Al", "Al", "Al", "Al", "Al", "Al", "N", "N", "N", "N", "N", "N", "N", "Al", "Al", "Al", "Al", "Al", "Al", "Al", "N", "N", "N", "N", "N", "N", "N", "Al", "Al", "Al", "Al", "Al", "Al", "Al", "N", "N", "N", "N", "N", "N", "N", "Bi", "Rh", "Bi", "Bi", "Bi", "Rh", "Rh", "Rh", "Rh", "Bi", "Bi", "Bi", "Bi", "Rh", "Rh", "Rh", "Rh", "Bi", "Bi", "Bi", "Bi", "Rh", "Rh", "Rh", "Rh", "Bi", "Bi", "Bi", "Bi", "Rh", "Rh", "Rh", "Rh", "Bi", "Bi", "Bi", "Bi"], "cartesian_positions_angstrom": [[4.664, 4.436, -14.712], [0.858, 5.576, -14.683], [1.301, 1.85, -14.711], [-2.184, 3.359, -14.699], [-4.677, 2.686, -13.84], [-1.445, 5.538, -13.132], [2.42, 3.864, -13.162], [-0.966, 1.365, -13.179], [-6.245, 3.8, -11.928], [1.403, 6.145, -11.92], [-2.93, 3.504, -11.931], [-4.659, 2.691, -10.255], [-7.738, 2.69, -10.28], [3.094, 5.403, -10.272], [-3.116, 5.354, -10.275], [-0.079, 5.354, -10.248], [1.567, 2.774, -10.248], [-1.487, 2.634, -10.263], [-1.593, 6.287, -9.666], [3.136, 3.615, -9.671], [-1.54, 0.857, -9.671], [-6.196, 3.621, -9.646], [-0.002, 3.588, -9.641], [1.515, 6.274, -9.643], [-3.081, 3.555, -9.646], [3.116, 3.593, -7.757], [-1.563, 6.282, -7.755], [-1.551, 0.886, -7.758], [-6.209, 3.597, -7.746], [1.542, 6.274, -7.744], [-3.096, 3.578, -7.746], [-0.001, 3.587, -7.739], [-3.107, 5.374, -7.174], [-7.759, 2.692, -7.173], [3.102, 5.383, -7.175], [-0.01, 5.382, -7.173], [1.56, 2.698, -7.175], [-1.55, 2.679, -7.173], [-4.658, 2.69, -7.179], [-4.658, 2.69, -5.265], [-3.106, 5.378, -5.264], [-1.552, 2.686, -5.263], [-0.004, 5.381, -5.263], [0.001, 0.001, -5.264], [1.556, 2.693, -5.264], [3.106, 5.38, -5.264], [-6.21, 3.588, -4.691], [3.108, 3.588, -4.689], [-3.105, 3.585, -4.691], [-1.555, 6.277, -4.689], [-1.553, 0.895, -4.689], [0.0, 3.586, -4.691], [1.552, 6.277, -4.692], [-6.212, 3.586, -2.781], [3.106, 3.586, -2.781], [-3.106, 3.586, -2.781], [-1.553, 6.276, -2.781], [-1.553, 0.897, -2.781], [0.0, 3.586, -2.781], [1.553, 6.276, -2.781], [-4.659, 2.69, -2.193], [-3.106, 5.38, -2.193], [-1.553, 2.69, -2.193], [0.0, 5.38, -2.193], [0.0, 0.0, -2.193], [1.553, 2.69, -2.193], [3.106, 5.38, -2.193], [-4.659, 2.69, -0.294], [-3.106, 5.38, -0.294], [-1.553, 2.69, -0.294], [0.0, 5.38, -0.294], [0.0, 0.0, -0.294], [1.553, 2.69, -0.294], [3.106, 5.38, -0.294], [-6.212, 3.586, 0.294], [3.106, 3.586, 0.294], [-3.106, 3.586, 0.294], [-1.553, 6.276, 0.294], [-1.553, 0.897, 0.294], [0.0, 3.586, 0.294], [1.553, 6.276, 0.294], [-6.212, 3.586, 2.193], [3.106, 3.586, 2.193], [-3.106, 3.586, 2.193], [-1.553, 6.276, 2.193], [-1.553, 0.897, 2.193], [0.0, 3.586, 2.193], [1.553, 6.276, 2.193], [-4.659, 2.69, 2.781], [-3.106, 5.38, 2.781], [-1.553, 2.69, 2.781], [0.0, 5.38, 2.781], [0.0, 0.0, 2.781], [1.553, 2.69, 2.781], [3.106, 5.38, 2.781], [-4.659, 2.69, 4.68], [-3.108, 5.377, 4.694], [-1.552, 2.687, 4.689], [-0.004, 5.379, 4.688], [0.002, 0.0, 4.694], [1.554, 2.693, 4.689], [3.104, 5.382, 4.694], [-6.203, 3.59, 5.263], [3.104, 3.588, 5.264], [-3.108, 3.576, 5.264], [-1.554, 6.275, 5.263], [-1.552, 0.897, 5.263], [-0.001, 3.587, 5.27], [1.545, 6.283, 5.263], [-1.554, 0.898, 7.177], [-1.553, 6.276, 7.177], [3.104, 3.586, 7.178], [-6.198, 3.597, 7.17], [-3.105, 3.568, 7.171], [1.535, 6.283, 7.17], [-0.002, 3.587, 7.184], [-3.106, 5.356, 7.714], [-7.746, 2.702, 7.713], [3.084, 5.391, 7.713], [1.554, 2.693, 7.756], [-1.553, 2.686, 7.76], [-0.006, 5.381, 7.76], [-4.66, 2.69, 7.796], [-3.099, 5.366, 9.617], [0.007, 0.018, 9.614], [3.087, 5.375, 9.616], [1.581, 2.749, 9.676], [-0.068, 5.376, 9.681], [-1.519, 2.636, 9.682], [-4.659, 2.69, 9.724], [3.166, 3.608, 10.154], [-1.607, 6.322, 10.158], [-1.566, 0.829, 10.157], [-0.001, 3.586, 10.212], [-6.206, 3.627, 10.254], [1.515, 6.26, 10.259], [-3.075, 3.563, 10.258], [4.678, 4.494, 12.12], [-0.003, 3.58, 12.419], [1.51, 1.479, 12.505], [1.104, 5.92, 12.508], [-2.578, 3.358, 12.513], [-0.804, 1.034, 13.864], [2.623, 4.102, 13.853], [-1.77, 5.6, 13.861], [-4.665, 2.676, 14.036], [-0.002, 3.579, 15.132], [-3.87, 4.93, 15.442], [3.134, 6.266, 15.43], [-0.764, 7.61, 15.485], [2.224, 4.007, 16.754], [-1.47, 5.272, 16.777], [-0.717, 1.472, 16.779], [-4.623, 2.692, 16.87], [4.677, 4.482, 18.113], [0.792, 5.819, 18.247], [1.563, 1.797, 18.264], [-2.314, 3.141, 18.301], [2.394, 4.056, 19.626], [-1.547, 5.445, 19.658], [-0.77, 1.278, 19.648], [-4.682, 2.662, 19.69], [-3.876, 4.929, 21.052], [0.01, 3.587, 21.029], [-0.77, 7.612, 21.156], [3.108, 6.279, 21.119], [2.332, 3.985, 22.498], [-1.607, 5.329, 22.533], [-0.771, 1.373, 22.478], [-4.598, 2.759, 22.554], [4.658, 4.517, 23.928], [0.793, 5.824, 23.801], [1.522, 1.775, 23.952], [-2.245, 3.105, 24.001]]}}], "run_times": ["structure search with the learned potential PET-MAD (174 atoms): 624 s on 16 vCPUs (Intel Xeon).", "r²SCAN relaxation in our DFT code (174 atoms): 387 s on 16 vCPUs (Intel Xeon).", "r²SCAN single point in our DFT code (174 atoms): 1,125 s on 16 vCPUs (Intel Xeon)."]}